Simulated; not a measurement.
{"formula": "FeGaCl6", "space_group": "Cm", "property": "orbital make-up of the electronic states", "method": {"name": "r²SCAN+U+rVV10 (U = 2.5 eV on Fe), with Löwdin's projections of the states", "program": "our DFT code", "known_error": "In our tests on eleven compounds of Cr to Ni, VASP's U, which acts on other orbitals than our DFT code's, gave the d states 1 to 9 points more of the valence edge, in one made the lowest empty state another band's, and moved the d states' centre up by up to 0.4 eV and the anion's p down by up to 0.6 in the five where those were compared, while another choice of orbitals often changes a share by 10 to 60% of itself."}, "notes": ["Our DFT code projects the states on free atoms' orbitals, made orthogonal by Löwdin's method, and our own script averages over energy, so counts and shares are approximate.", "A shell's centre is the mean energy of the middle 80% of its filled states, over all its element's atoms, and its marks are the means around their 10% and 90% points. Its count includes its share of the bonds, so a formally empty shell has one too.", "Energies are from the valence-band top, and states are counted down to −12 eV, or −17 for Ga 4s, Ga 4p and Cl 3p. A shell may have gaps between its marks, so its centre is a mean and needn't be a level. Weight in a distant band can pull a mark far out, and the centre too.", "The U lowers the filled states of the shell that it acts on and raises the empty ones, so these figures depend on its size.", "The shares of the highest filled and the lowest empty state are means over any states that are degenerate with them. Those within 0.3 eV can differ, since a flatter band nearby can outweigh that state.", "The rest of the states lies in shells that aren't named, such as most elements' outer s, or in no orbital, as between the atoms. Most metals' empty p shells aren't projected on, so their neighbours' counts and shares take in part of that weight.", "The remaining notes are on the crystal's structure and ground state.", "In our tests on five chlorides and bromides, the gap in r²SCAN with a U was up to 1.5 eV too narrow.", "r²SCAN+U+rVV10 can choose the wrong magnetic order, or give one to a crystal that really has none."], "structure": {"cell": {"a": 11.925, "b": 6.742, "c": 6.931, "beta": 125.12}, "sites": [["Fe", "2a", 0, 0, 0], ["Ga", "2a", 0.3164, 0, 0.4648], ["Cl", "2a", 0.3563, 0, 0.8063], ["Cl", "2a", 0.4774, 0, 0.4211], ["Cl", "2a", 0.8252, 0, 0.0115], ["Cl", "2a", 0.9695, 0, 0.6619], ["Cl", "4b", 0.1598, 0.243, 0.2415]], "relaxed_in": "r²SCAN+U+rVV10 (U = 2.5 eV on Fe)", "starting_structure": "a calculated one from the Open Quantum Materials Database"}, "values": {"filled_shells": {"Fe 3d": {"electrons_per_atom": 5.8, "centre_eV": -5.26, "lower_mark_eV": -6.1, "upper_mark_eV": -1.3}, "Ga 4s": {"electrons_per_atom": 0.9, "centre_eV": -7.61, "lower_mark_eV": -14.9, "upper_mark_eV": -4.7}, "Ga 4p": {"electrons_per_atom": 1.5, "centre_eV": null, "lower_mark_eV": null, "upper_mark_eV": -1.6}, "Cl 3p": {"electrons_per_atom": 5.4, "centre_eV": -1.44, "lower_mark_eV": -3.7, "upper_mark_eV": -0.2}}, "shares_within_0.3_eV_of_the_valence_band_top_percent": {"Cl 3p": 96, "Fe 3d": 3, "the rest": 1}, "shares_within_0.3_eV_of_the_conduction_band_bottom_percent": {"Fe 3d": 83, "Cl 3p": 15, "the rest": 2}, "shares_of_the_highest_filled_state_percent": {"Cl 3p": 94, "Fe 3d": 5, "the rest": 1}, "shares_of_the_lowest_empty_state_percent": {"Fe 3d": 90, "Cl 3p": 6, "Ga 4s": 1, "the rest": 3}}, "ground_state": {"method": "r²SCAN+U+rVV10", "program": "our DFT code", "energy_above_hull_meV_per_atom": 56, "magnetic_order": "antiferromagnetic"}, "notes_on_the_results": {"notes": ["Part of Ga 4p lies far down, among the s bands, which pull its lower mark down to −14.8 eV, and can pull its centre too, which comes out at −6.96 eV, so neither is given as a value."]}, "run_times": {"this_property": ["Our DFT code, r²SCAN+U+rVV10 single point with density of states (16 atoms, 48 k-points, 432-point k-mesh for the density of states, spin-polarised): 2.6 min on 16 vCPUs (Intel Xeon)."]}}